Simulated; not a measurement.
{"material": "rutile TiO₂ with 1 Mg for Ti and 2 F for O in 16 formula units, in the lowest arrangement found, stress-free", "wanted": "its energy against competing phases", "series": ["rutile TiO₂ with 1 Mg for Ti in 16 formula units, made neutral, in the lowest arrangement found, stress-free: what makes it neutral changes", "rutile TiO₂ with n times 1 Mg for Ti and 2 F for O, in the lowest arrangement found, stress-free: the share changes", "rutile TiO₂ with 1 M for Ti and 2 F for O in 16 formula units, in the lowest arrangement found, stress-free: M changes"], "method": "Plane-wave PAW DFT in VASP 6.6.1 (a patched build, r10), at 0 K and without spin, in a neutral periodic cell, Ti₁₅MgO₃₀F₂. It has a cutoff of 600 eV, mostly the GW potentials, a correction for Pulay stress, and 8 k-points, moved a quarter of a step off Γ. The learned potential PET-MAD relaxed all 88 distinct arrangements of the added and missing atoms. It then searched for distortions from 222 shaken starts, and PBEsol relaxed its lowest 6 minima and went on from the lowest. The arrangements had two searches, of which the second and longer favoured symmetric ones, and replaced the first only if PBEsol put it 3 meV per formula unit lower. Each functional relaxed the atoms and the lattice itself, and went on downhill wherever a vibration at Γ was unstable, alone or with a strain, whose stiffness was taken from the learned potential. So only distortions with this cell's period were tried. Each other phase has its own search and relaxations, in a cell and on a k-mesh of its own. The α-PbO₂-type cell had no test of its vibrations in DFT. HSE06's energies are for the r²SCAN+rVV10 structures, as PBEsol's on a fine k-mesh plus the hybrid's change from it on a coarse one.", "definitions": "A formula unit is that of the undoped host, TiO₂, with its share of any added or missing atoms. Energies have no zero-point or thermal part, and no surfaces. A cell's framework is the bonds of the cations on Ti's sites, up to 1.3 times each one's mean length. The cell counts as its phase while it keeps most of the ideal framework's bonds, gains few others, and keeps roughly its shape, so it may be tilted, distorted, or rebuilt around a dopant. Coordinations are Hoppe's effective ones.", "known_errors": ["Against measurements, where the first method is judged by marks that were set beforehand.", "The enthalpy from undoped rutile to anatase, brookite and α-PbO₂-type TiO₂, in r²SCAN+rVV10, PBEsol, the LDA and HSE06: 3 changes are off by 169%, 287%, 240% and 305% of their mean size (mark 50%); the sign is right in 0, 0, 0 and 0 of 3 (mark 100%). That misses.", "Every method here puts undoped anatase, brookite and α-PbO₂-type TiO₂ below rutile, though all three are measured to lie above it.", "In four cases, finer k-meshes moved these energies by up to 1.5 meV per formula unit (6% of that difference), and HSE06's by up to 4 meV (1% of that one).", "A doped cell is one arrangement, and not an average over them. So the arrangement, and the cell's shape, can decide the sign of a change, and of a trend with the share.", "The learned potential slightly favours polar forms. Of the first 135 cells that were searched again from another seed, two ended lower, by 1 and 4 meV per formula unit. "], "the anatase phase's energy over the rutile one's, in meV per formula unit": {"r²SCAN+rVV10": 21.2, "PBEsol": -36.1, "LDA": -8.9, "HSE06": -62.3, "methods_agree_on_the_sign": "no"}, "the α-PbO₂-type phase's energy over the rutile one's, in meV per formula unit": {"r²SCAN+rVV10": -17.8, "PBEsol": -13.0, "LDA": -20.7, "HSE06": 2.0, "methods_agree_on_the_sign": "no"}, "changes": {"from": "rutile TiO₂, stress-free", "the anatase phase's energy over the rutile one's, in meV per formula unit": {"r²SCAN+rVV10": 25.5, "PBEsol": 26.7, "LDA": 25.7, "HSE06": 29.0, "methods_agree_on_the_sign": "yes"}, "the α-PbO₂-type phase's energy over the rutile one's, in meV per formula unit": {"r²SCAN+rVV10": 8.8, "PBEsol": 9.4, "LDA": 7.8, "HSE06": 8.2, "methods_agree_on_the_sign": "yes"}}, "each_phase_in_r²SCAN+rVV10": {"rutile": {"space_group": "C2/m", "a_b_c_A": [4.598, 4.598, 2.955], "volume_per_formula_unit_A3": 31.23, "mean_bond_A_and_coordination": {"Ti": [1.947, 5.8], "Mg": [2.013, 6.0]}, "framework's_bonds": {"ideal": 96, "lost": 0, "new": 0}, "largest_shift_from_an_ideal_site_A": 0.17, "HSE06_gap_eV": 3.54}, "anatase": {"space_group": "C2", "a_b_c_A": [3.782, 3.782, 9.544], "volume_per_formula_unit_A3": 34.13, "mean_bond_A_and_coordination": {"Mg": [1.976, 5.8], "Ti": [1.941, 5.9]}, "framework's_bonds": {"ideal": 96, "lost": 0, "new": 0}, "largest_shift_from_an_ideal_site_A": 0.15, "HSE06_gap_eV": 3.68}, "α-PbO₂-type": {"space_group": "C2", "a_b_c_A": [4.533, 5.508, 4.905], "volume_per_formula_unit_A3": 30.62, "mean_bond_A_and_coordination": {"Ti": [1.936, 5.5], "Mg": [2.01, 5.9]}, "framework's_bonds": {"ideal": 96, "lost": 0, "new": 0}, "largest_shift_from_an_ideal_site_A": 0.12, "HSE06_gap_eV": 4.29}}, "run_times": ["a search with the learned potential PET-MAD, 3 runs (48 atoms): 211 to 371 s each on 16 vCPUs (AMD EPYC, Intel Xeon).", "a search with the learned potential PET-MAD, 3 runs (48 atoms): 213 to 410 s each on 32 vCPUs (AMD EPYC, Intel Xeon).", "PBEsol permittivity and Born charges by perturbation theory in Quantum ESPRESSO (48 atoms): 4,113 s on 32 vCPUs (AMD EPYC).", "PBEsol forces on displaced atoms in Quantum ESPRESSO, 3 runs (48 atoms): 859 to 1,925 s each on 32 vCPUs (AMD EPYC)."]}